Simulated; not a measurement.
{"formula": "VNi6Al", "space_group": "P4/mmm", "property": "plasma frequency and Fermi velocity", "method": {"name": "r²SCAN", "program": "The DFT code and BoltzTraP2 26.3.1", "known_error": "In our tests on 28 metals, its plasma frequencies missed the measured ones by 13% in the median and were mostly too high, most of all in the magnets Fe and FeSn, at 1.7 and 2.6 times the measured."}, "notes": ["BoltzTraP2 interpolated the bands from 525 irreducible k-points. The sums over the Fermi surface are at 300 K, without spin–orbit coupling. The plasma frequency is Drude's, unscreened. All electrons are taken to have one mean free path λ, which isn't calculated. Correlations that make electrons heavier are left out."], "structure": {"cell": {"a": 3.522, "c": 7.014}, "sites": [["V", "1a", 0, 0, 0], ["Ni", "1c", 0.5, 0.5, 0], ["Ni", "1d", 0.5, 0.5, 0.5], ["Ni", "4i", 0, 0.5, 0.2445], ["Al", "1b", 0, 0, 0.5]], "relaxed_in": "r²SCAN", "starting_structure": "a calculated one, made by putting other elements into a structure from the Materials Project or the Crystallography Open Database and relaxing it with the learned potential PET-OMat"}, "values": {"plasma_frequency_eV": 1.98, "rms_fermi_velocity_1e5_m_per_s": 3.72, "resistivity_times_mean_free_path_1e-16_ohm_m2": 50.8, "lowest_plasma_frequency_eV": 1.97, "highest_plasma_frequency_eV": 2.01, "resistivity_times_mean_free_path_along_best_axis_1e-16_ohm_m2": 48.5, "resistivity_times_mean_free_path_along_worst_axis_1e-16_ohm_m2": 52.1}, "ground_state": {"method": "r²SCAN", "program": "dft", "energy_above_hull_meV_per_atom": 0, "magnetic_order": "none"}, "notes_on_the_results": {"notes": ["The plasma frequency is 1.97 eV in the ab plane and 2.01 along c, with a root mean square of 1.98. On their own k-mesh, these sums have 0.12 states per eV and atom at the Fermi level.", "The resistivity times λ is 52.1 × 10⁻¹⁶ Ω m² in the ab plane and 48.5 along c, with a harmonic mean of 50.8."]}, "run_times": {"this_property": ["r²SCAN single point with band energies, 2 runs (8 atoms, 486 k-points): 13 s (bands at 93 k-points) and 14 s (bands at 224 k-points) on 4 vCPUs (AMD EPYC).", "r²SCAN single point with band energies, 3 runs (8 atoms, 486 k-points): from 10 s (bands at 320 k-points) to 12 s (bands at 525 k-points) on 16 vCPUs (AMD EPYC), summing to 33 s.", "BoltzTraP2, band interpolation and Boltzmann transport, 3 runs (8 atoms, 9 bands): from 4 s (93 irreducible k-points) to 5 s (525 irreducible k-points) on 4 vCPUs (Intel Xeon), summing to 13 s.", "Together these used 11 vCPU-minutes."]}}